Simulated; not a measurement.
{"formula": "Ba2BiSbO6", "space_group": "R-3", "property": "point defect", "of": {"defect": "N on O's site"}, "method": {"name": "r²SCAN supercell at one k-point, searched from several starting structures in PBEsol, corrected for its size, and set against HSE06's band edges", "program": "VASP 6.6.1, with our DFT code for the band edges and the permittivity, and pydefect 0.10.1 for the correction", "known_error": "Twenty-four acceptors' levels were 0.26 eV from measured ones on average, and mostly too deep; formation energies were 0.5 eV off for Schottky and Frenkel pairs, nearly all in halides, and a like calculation of neutral oxygen vacancies was 0.8 eV off."}, "notes": ["Charges from +3 to −1 were calculated, in a supercell of 60 atoms whose images lie 10.4 Å apart. There, at one mean-value k-point, away from Γ, VASP relaxed 16 defect structures with PBEsol, and then, with r²SCAN, the best at each charge that the defect held. A relaxation stops, often at its first step in the second functional, once it is predicted to gain under 4 meV more in the first or 8 meV in the second, and that gain is counted. One that runs out of steps may have up to 50 meV left. The size correction (after Kumagai and Oba) uses a static permittivity of 29 to 35 by axis.", "N₂ and O₂ are taken as no richer than at 1000 K and 1 bar, and all else is at 0 K.", "Only the nearest neighbours are listed, so longer bonds may be left out. In such a compound of Bi, HSE06's gap may be too wide as well as too narrow, and the levels' depths err with it. The edges' error also passes into the formation energies of charged states, and of those with a shallow or localised carrier.", "The remaining notes are on the crystal's structure and ground state.", "With spin–orbit coupling a gap in r²SCAN is usually too narrow, so it needn't be nearer the real one than the gap without."], "caution": "Some of these results are doubtful; see the notes after them.", "values": {"host_band_gap_eV": 2.87, "stable_charges": null, "transition_levels": [{"charges": "+1/0", "above_valence_band_eV": null, "below_conduction_band_eV": null}, {"charges": "0/-1", "above_valence_band_eV": 0.77, "below_conduction_band_eV": 2.1}], "formation_energy_with_fermi_level_at_valence_band_top_eV": {"+1": null, "0": 3.43, "-1": 4.2}, "formation_energy_with_fermi_level_in_mid_gap_eV": 2.77, "growth_for_these_energies": {"favours_the_defect": "most", "chemical_potentials_from_elements_at_0_K_eV": {"N": -1.03, "O": -2.48}, "in_equilibrium_with": ["elemental Bi", "N₂ gas at 1000 K and 1 bar", "solid Ba₄Sb₂O₉ (structure by analogy)"]}, "unpaired_electrons": {"+1": 0, "0": 1, "-1": 0}, "capture_of_a_carrier": {"charge_before": 0, "captures": "electron", "zero_phonon_line_eV": 2.1, "relaxation_energy_eV": 0.54, "mean_phonon_energy_meV": 65, "huang_rhys_factor": 8.2, "classical_barrier_to_nonradiative_capture_eV": 1.14, "emission_peak_if_radiative_eV": 1.56, "emission_width_at_300_K_eV": 0.48}}, "structure": {"cell": {"a": 6.08, "c": 14.73}, "sites": [["Ba", "6c", 0, 0, 0.251], ["Bi", "3a", 0, 0, 0], ["Sb", "3b", 0, 0, 0.5], ["O", "18f", 0.027, 0.4679, 0.2448]], "relaxed_in": "r²SCAN", "starting_structure": "a measured one from the Crystallography Open Database"}, "ground_state": {"method": "r²SCAN", "program": "our DFT code", "energy_above_hull_meV_per_atom": 0, "magnetic_order": "none"}, "notes_on_the_results": {"notes": ["Aligned by the mean electrostatic potential, HSE06's valence-band top lies 0.41 eV below r²SCAN's, and its conduction-band bottom 0.14 eV above r²SCAN's, whose gap is 2.31 eV with the supercell's settings. These values leave out spin–orbit coupling, which narrows the ground state's gap by 0.27 eV. Unless it is said below, a deep level stays put while those edges move, so its depth changes by that edge's shift.", "It isn't clear whether one of its orbitals shifts with a band edge from r²SCAN to HSE06, which leaves its donor level unsettled.", "At a charge of −1, it has 1 Sb at 2.00 Å, 1 Bi at 2.16 Å and 1 Ba at 2.81 Å, where O had 1 Sb at 2.00 Å, 1 Bi at 2.32 Å and 1 Ba at 2.77 Å. At a charge of 0, with one unpaired electron and 41% of the atoms' spin on one N, one Bi and one O, it has 1 Sb at 2.04 Å, 1 Bi at 2.16 Å and 1 Ba at 2.76 Å, where O had 1 Sb at 2.00 Å, 1 Bi at 2.32 Å and 1 Ba at 2.77 Å. At a charge of +3, it has 1 O at 1.44 Å, 1 Sb at 2.20 Å, 1 Bi at 2.31 Å and 1 Ba at 2.91 Å, where O had 1 Sb at 2.00 Å, 1 Bi at 2.32 Å and 1 Ba at 2.77 Å, and lies 0.4 Å off the site, and one O atom has moved 1.3 Å towards the defect's site.", "At a charge of +1 it or the atoms near it can rearrange, but the best such structure that was found misses being stable by 0.30 eV where it comes nearest: it has 1 O at 1.62 Å, 1 Sb at 2.04 Å and 1 Bi at 2.41 Å, where O had 1 Sb at 2.00 Å, 1 Bi at 2.32 Å and 1 Ba at 2.77 Å (of which 1 Ba is now 3.22 Å away), and lies 0.5 Å off the site, and one O atom has moved 0.8 Å towards the defect's site.", "At a charge of 0 the defect can capture an electron from the conduction-band bottom, which frees 2.10 eV. The atoms then move, by 1.7 amu^½ Å in mass-weighted distance, and give 0.54 eV to phonons, so the emission peaks at 1.56 eV. Of that relaxation, 0.29 eV is the correction for the cell's size, mostly for the ions' polarisation beyond it. The motion and its forces are only those within the cell. By the forces that set off that motion, the phonons' mean energy is 65 meV, and so the Huang–Rhys factor is 8.2. That makes the band 0.44 eV wide at half its height in the cold, and 0.48 eV at 300 K. The two states' parabolas cross 1.1 eV up, which is the classical barrier to capture without light. Any error in HSE06's gap passes into these energies. Stiff modes rule the phonons' mean energy, so the Huang–Rhys factor is a lower bound. In our tests in GaN, this method's emission peaks were 0.15 to 0.9 eV too low.", "The energy at a charge of +3 turns on whether one of its orbitals shifts with a band edge from r²SCAN to HSE06, so neither that nor its levels are settled. The closed shell at a charge of +1 came out unstable beside a stable open one, from whose structure it wasn't started. So a lower form or spin of it may have been missed, and its energy and levels aren't settled. Whether a charge more positive than +1 is stable isn't known, since that turns on an energy that this method can't give.", "These numbers aren't settled, and are only for information. The charges that came out stable are +3, 0 and −1. With the Fermi level at the valence-band top, the formation energy came out at 2.59 eV at a charge of +3, 2.92 eV at +2 and 3.45 eV at +1. Counted from the valence-band top, the runs put the level (+3/0) at 0.28 eV.", "The remaining notes are on the crystal's structure and ground state.", "Without spin–orbit coupling, a wide gap in r²SCAN of an oxide of Bi is typically within about 10% of the measured edge of absorption."]}, "run_times": {"this_property": ["Our DFT code, r²SCAN single point (10 atoms, 4×4×4 k-mesh): 6 s on 4 vCPUs (AMD EPYC).", "Our DFT code, HSE06 single point with band energies (10 atoms, 4×4×4 k-mesh, bands at 2 k-points): 34 s on 16 vCPUs (AMD EPYC).", "Our DFT code, r²SCAN single point with band energies (10 atoms, 5×5×5 k-mesh, bands at 4 k-points): 9 s on 4 vCPUs (AMD EPYC).", "Our DFT code, r²SCAN DFPT Γ-point phonons, permittivity and Born charges with their ground state (10 atoms, 4×4×4 k-mesh, further k-points of its own for the field's response): 26 s on 16 vCPUs (AMD EPYC).", "pydefect, finite-size charge corrections, 22 runs: 2 to 3 s each on 4 vCPUs, summing to 48 s.", "Its runs, timed or not, include those on the perfect crystal, and any on an element, but not those behind its hull of competing phases."]}}